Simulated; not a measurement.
{"formula": "C6H18CoHgN4Sb2Se5", "space_group": "P-1", "property": "one free layer's structure and bands, and the energy to peel it off the crystal", "method": {"name": "r²SCAN+rVV10, with HSE06 for the gap that is marked so", "program": "dft", "known_error": "Layers with moments or a Hubbard U are all but untested against measurement, and in our tests of r²SCAN+rVV10 on others its exfoliation energies lay within the wide scatter of measurements for three crystals and 35% under the one measurement for a fourth, the gaps of 11 monolayers were on average a fifth narrower than tunnelling spectra give on a substrate (which itself narrows them), and the ionisation energies of three dichalcogenides were within 0.15 eV of the usual values on a substrate, so that with the narrow gaps their affinities came out 0.4 to 0.6 eV too large, while wide-gap BN's ionisation energy was 1.5 eV too small. Those tests were all without HSE06."}, "notes": ["The layers touch through hydrogen atoms and may be held by hydrogen bonds, which hold none of the crystals in our tests.", "Here k is in the reciprocal vectors of the layer's cell.", "The layer's other figures leave out spin–orbit coupling.", "The free layer keeps the order of spins that it has within the crystal, and no other was tried.", "The shortest contact between the crystal's layers is H–H.", "The layer was relaxed with about 14 Å of vacuum between its images, keeping its symmetry, and wasn't tested for distortions or unstable vibrations. Its cell is converged to about 0.3% by its stress, with any steps made between relaxations in fixed cells.", "The space group and the ground state are the bulk crystal's, as are the sizes of the errors in the later notes, though their warnings about the method hold for the layer too.", "The remaining notes are on the crystal's structure and ground state.", "Without a U, the gap in r²SCAN+rVV10 of a compound with moments on an open d shell can be several times too narrow.", "r²SCAN+rVV10 can choose the wrong magnetic order, or give one to a crystal that really has none."], "caution": "Some of these results are doubtful; see the notes after them.", "structure": {"free_layer": {"layer_group_in_its_standard_setting": "p-1", "cell": {"a": 7.49, "b": 10.545, "gamma": 92.62}, "columns": ["element", "x", "y", "height_Å", "moment_within_its_sphere_μB"], "atoms": [["N", 0.9044, 0.5471, -4.81, -0.05], ["N", 0.6081, 0.6071, -3.296, -0.02], ["N", 0.9108, 0.3543, -2.917, -0.02], ["N", 0.0508, 0.6706, -2.571, -0.02], ["N", 0.9492, 0.3294, 2.571, 0.02], ["N", 0.0892, 0.6457, 2.917, 0.02], ["N", 0.3919, 0.3929, 3.296, 0.02], ["N", 0.0956, 0.4529, 4.81, 0.05], ["H", 0.7542, 0.6016, -6.508, 0.0], ["H", 0.9651, 0.4057, -6.24, 0.0], ["H", 0.1091, 0.6459, -5.925, 0.0], ["H", 0.6622, 0.4734, -5.553, 0.0], ["H", 0.4918, 0.6626, -5.148, 0.0], ["H", 0.9616, 0.7419, -5.039, 0.0], ["H", 0.1223, 0.4313, -4.938, 0.0], ["H", 0.685, 0.7504, -4.63, 0.0], ["H", 0.9548, 0.2297, -4.553, 0.0], ["H", 0.7503, 0.3056, -4.552, 0.0], ["H", 0.2515, 0.7458, -3.898, 0.0], ["H", 0.2365, 0.5781, -3.72, 0.0], ["H", 0.5177, 0.5313, -3.24, 0.0], ["H", 0.5596, 0.6774, -2.71, 0.0], ["H", 0.0408, 0.3433, -2.626, 0.0], ["H", 0.0037, 0.7602, -2.495, 0.0], ["H", 0.8342, 0.2924, -2.353, 0.0], ["H", 0.1283, 0.6585, -1.744, 0.0], ["H", 0.8717, 0.3415, 1.744, 0.0], ["H", 0.1658, 0.7076, 2.353, 0.0], ["H", 0.9963, 0.2398, 2.495, 0.0], ["H", 0.9592, 0.6567, 2.626, 0.0], ["H", 0.4404, 0.3225, 2.71, 0.0], ["H", 0.4823, 0.4687, 3.24, 0.0], ["H", 0.7635, 0.4219, 3.72, 0.0], ["H", 0.7485, 0.2542, 3.898, 0.0], ["H", 0.2497, 0.6944, 4.552, 0.0], ["H", 0.0452, 0.7703, 4.553, 0.0], ["H", 0.315, 0.2496, 4.63, 0.0], ["H", 0.8777, 0.5687, 4.938, 0.0], ["H", 0.0384, 0.2581, 5.039, 0.0], ["H", 0.5082, 0.3373, 5.148, 0.0], ["H", 0.3378, 0.5266, 5.553, 0.0], ["H", 0.8909, 0.3541, 5.925, 0.0], ["H", 0.0349, 0.5943, 6.24, 0.0], ["H", 0.2458, 0.3984, 6.508, 0.0], ["Hg", 0.2226, 0.0719, -2.649, 0.0], ["Hg", 0.7774, 0.9281, 2.649, 0.0], ["Co", 0.8413, 0.5386, -2.528, -2.41], ["Co", 0.1587, 0.4614, 2.528, 2.41], ["Sb", 0.7386, 0.0227, -1.439, 0.0], ["Sb", 0.4336, 0.3106, -0.43, 0.0], ["Sb", 0.5664, 0.6894, 0.43, 0.0], ["Sb", 0.2614, 0.9773, 1.439, 0.0], ["C", 0.734, 0.5658, -5.484, 0.0], ["C", 0.9796, 0.4255, -5.165, 0.0], ["C", 0.0337, 0.6544, -4.988, 0.0], ["C", 0.6228, 0.6548, -4.678, 0.0], ["C", 0.893, 0.3194, -4.342, 0.0], ["C", 0.1587, 0.6631, -3.797, 0.0], ["C", 0.8413, 0.3369, 3.797, 0.0], ["C", 0.107, 0.6806, 4.342, 0.0], ["C", 0.3772, 0.3452, 4.678, 0.0], ["C", 0.9663, 0.3456, 4.988, 0.0], ["C", 0.0205, 0.5745, 5.165, 0.0], ["C", 0.266, 0.4342, 5.484, 0.0], ["Se", 0.9204, 0.9796, -3.583, 0.0], ["Se", 0.3863, 0.3046, -2.998, 0.0], ["Se", 0.4537, 0.8955, -2.11, 0.0], ["Se", 0.7525, 0.4966, -0.205, -0.04], ["Se", 0.8736, 0.8436, -0.012, 0.0], ["Se", 0.1264, 0.1564, 0.012, 0.0], ["Se", 0.2475, 0.5034, 0.205, 0.04], ["Se", 0.5463, 0.1044, 2.11, 0.0], ["Se", 0.6137, 0.6954, 2.998, 0.0], ["Se", 0.0796, 0.0204, 3.583, 0.0]], "relaxed_in": "r²SCAN+rVV10"}, "bulk_crystal": {"cell": {"a": 7.467, "b": 10.552, "c": 12.591, "alpha": 69.29, "beta": 79.85, "gamma": 88.17}, "sites": [["N", "2i", 0.0136, 0.2607, 0.275], ["N", "2i", 0.1674, 0.961, 0.2373], ["N", "2i", 0.2133, 0.2252, 0.08], ["N", "2i", 0.4772, 0.2267, 0.209], ["H", "2i", -0.0052, 0.1143, 0.0689], ["H", "2i", 0.0373, 0.3655, 0.9848], ["H", "2i", 0.0312, 0.9353, 0.2649], ["H", "2i", 0.0589, 0.3457, 0.2852], ["H", "2i", 0.0838, 0.7842, 0.654], ["H", "2i", 0.1541, 0.6125, 0.8378], ["H", "2i", 0.1462, 0.7846, 0.8275], ["H", "2i", 0.1648, 0.4267, 0.064], ["H", "2i", 0.1567, 0.9017, 0.0931], ["H", "2i", 0.1799, 0.1412, 0.9535], ["H", "2i", 0.2358, 0.8805, 0.2823], ["H", "2i", 0.362, 0.9805, 0.0917], ["H", "2i", 0.3633, 0.6465, 0.9505], ["H", "2i", 0.4018, 0.3456, 0.9326], ["H", "2i", 0.4313, 0.4192, 0.0989], ["H", "2i", 0.435, 0.8506, 0.7888], ["H", "2i", 0.4736, 0.1836, 0.0092], ["H", "2i", 0.4857, 0.7271, 0.7387], ["Hg", "2i", 0.159, 0.3328, 0.7196], ["Co", "2i", 0.2243, 0.1309, 0.2733], ["Sb", "2i", 0.2982, 0.5736, 0.378], ["Sb", "2i", 0.4287, 0.1719, 0.5326], ["C", "2i", 0.0647, 0.6983, 0.8313], ["C", "2i", 0.0894, 0.3384, 0.0662], ["C", "2i", 0.1434, 0.1186, 0.0469], ["C", "2i", 0.2138, 0.983, 0.113], ["C", "2i", 0.3999, 0.2708, 0.0197], ["C", "2i", 0.4944, 0.3273, 0.0911], ["Se", "2i", 0.1258, 0.342, 0.4959], ["Se", "2i", 0.1644, 0.6145, 0.1924], ["Se", "2i", 0.2542, 0.003, 0.4756], ["Se", "2i", 0.3192, 0.0885, 0.7537], ["Se", "2i", 0.4028, 0.5263, 0.6858]], "relaxed_in": "r²SCAN+rVV10", "starting_structure": "a measured one from the Crystallography Open Database"}}, "values": {"exfoliation_energy_meV_per_Å2": 19.4, "exfoliation_energy_meV_per_atom": 21, "layer_band_gap_eV": 1.66, "layer_gap_is_direct": null, "layer_least_direct_gap_eV": 1.68, "layer_least_direct_gap_at": "k = (0.5, 0)", "layer_band_gap_hse06_eV": 2.19, "layer_band_gap_with_spin_orbit_eV": 1.63, "layer_ionisation_energy_eV": 3.79, "layer_electron_affinity_eV": 2.14, "layer_magnetic_order": "antiferromagnetic", "layer_thickness_between_outermost_nuclei_Å": 13.02, "layer_strain_when_freed_percent": {"least": -0.6, "greatest": 0.8}, "layer_spacing_in_the_crystal_Å": 11.59, "shortest_contact_between_layers_Å": 2.52}, "ground_state": {"method": "r²SCAN+rVV10", "program": "dft", "energy_above_hull_meV_per_atom": 71, "magnetic_order": "antiferromagnetic"}, "notes_on_the_results": {"notes": ["The layer's gap comes out indirect, with its valence top at k = (0.5, 0) and its conduction bottom at Γ, but by under 0.1 eV, too little for the method to settle.", "In HSE06, by the DFT code, at the same positions and without spin–orbit coupling, the layer's gap is 2.19 eV. The crystal's gap in HSE06 is 2.23 eV.", "In the DFT code's r²SCAN+rVV10, the layer's gap is 1.63 eV with spin–orbit coupling and 1.66 eV without. The run with the coupling was started with the spins along the layer's normal."]}, "run_times": {"this_property": ["r²SCAN+rVV10 single point, 10 runs (74 atoms, spin-polarised): from 42 s to 2.0 min (both of those: 3×3×3 k-mesh) on 16 vCPUs, summing to 13 min.", "r²SCAN+rVV10 relaxation in a fixed cell, 7 runs (74 atoms, spin-polarised): from 3.1 min (9 k-points, cell with vacuum, 12 steps) to 5.6 min (9 k-points, cell with vacuum, 13 steps) on 16 vCPUs, summing to 30 min.", "r²SCAN+rVV10 single point with band energies, 5 runs (74 atoms, spin-polarised, cell with vacuum): from 2.2 min (6 k-points, bands at 14 k-points) to 6.3 min (9 k-points, bands at 41 k-points) on 16 vCPUs, summing to 22 min.", "HSE06 single point with band energies, 3 runs (74 atoms, spin-polarised): from 2.1 min (4 k-points, bands at 1 k-point, cell with vacuum) to 3.7 min (8 k-points, bands at 2 k-points) on 32 vCPUs, summing to 8.8 min.", "PBEsol+U single point, 2 runs (74 atoms, 4 k-points, spin-polarised): 11 to 18 s each on 16 vCPUs (Intel Xeon).", "PBEsol+U search for the lowest filling of the orbitals (74 atoms, 4 k-points, spin-polarised, light settings): 29 s on 16 vCPUs (Intel Xeon).", "r²SCAN+rVV10+SOC single point with band energies (74 atoms, 6 k-points, bands at 14 k-points, cell with vacuum): 5.8 min on 16 vCPUs (Intel Xeon).", "Together these used 24 vCPU-hours."]}}